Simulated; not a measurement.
{"formula": "LaY2InC", "space_group": "P4/mmm", "property": "optical response and colour of a metal", "method": {"name": "r²SCAN", "program": "dft", "known_error": "In our tests on 21 metals, its reflectance near 633 nm missed the measured one by 4 percentage points in the median, but by 19 to 28 in copper, TiN and AuAl₂, and in an earlier test by 38 in VN."}, "notes": ["The spectrum is that of independent particles, without local fields or spin–orbit coupling. The free electrons' damping isn't calculated, but taken as 0.1 eV. The transitions between bands are smeared by 0.1 eV, and their lifetimes, which would smooth peaks and dips, are left out.", "A reflectance is a flat surface's at normal incidence, and the colour is that of its mirror reflection in daylight. They and ε are means over polarisations. The film is free-standing and has that mean ε, and the sunlight is AM1.5G. The sphere is far smaller than the wavelength, and a value for a range is a mean over photon energy. The dip is the lowest clear local minimum from 390 to 750 nm, and its place is only rough.", "r²SCAN misplaces the f levels of La, so the transitions from or to them are unreliable."], "caution": "Some of these results are doubtful; see the notes after them.", "values": {"unscreened_plasma_energy_of_free_electrons_eV": null, "polarisation_of_plasmon_and_onset": "none, as they are those of the mean ε", "lowest_plasmon_eV": null, "interband_onset_eV": null, "reflectance_percent": {"450 nm": 52, "550 nm": 47, "633 nm": 48, "650 nm": 49}, "permittivity_at_633_nm": {"ε1": 5.4, "ε2": 18}, "dip_in_reflectance": {"wavelength_nm": 400, "reflectance_percent": 41}, "interband_ε2": {"0.5 eV": 24, "0.75 eV": 20, "1 eV": 16, "1.25 eV": 16, "1.5 eV": 19, "2 eV": 18, "3 eV": 9.7, "5 eV": 7.4}, "colour_CIELAB": {"L*": 74, "a*": 2, "b*": -4, "C*": 4}, "sunlight_absorbed_by_an_opaque_piece_percent": 52, "daylight_through_a_10_nm_film_percent": 26, "width_of_hyperbolic_range_eV": 0.0, "absorption_of_a_small_sphere_in_water_um2_per_um3": {"400 to 700 nm": 16, "700 to 1350 nm": 4.3}, "mean_interband_ε2_from_800_to_2500_nm": 18}, "structure": {"cell": {"a": 4.97, "c": 5.2}, "sites": [["La", "1a", 0, 0, 0], ["Y", "2e", 0, 0.5, 0.5], ["In", "1c", 0.5, 0.5, 0], ["C", "1b", 0, 0, 0.5]], "relaxed_in": "r²SCAN", "starting_structure": "a calculated one from the Alexandria database"}, "ground_state": {"method": "r²SCAN", "program": "dft", "energy_above_hull_meV_per_atom": 46, "magnetic_order": "none"}, "notes_on_the_results": {"notes": ["In this method it is a semimetal, whose few free carriers depend on how the Fermi level is smeared. Their plasma energy comes out about 0.9 eV (0.9 across c and 1.0 along c), which is too rough to count as a value, and the plasmon gets none either.", "Up to 8 eV, the mean ε₂ of the transitions between bands has local peaks of 21 at 1.7 eV and 10 at 4.6 eV. It is already over 1 at 0.3 eV, the lowest energy that is looked at, so no onset is given.", "At 633 nm, depending on the polarisation, it reflects 45% across c and 53% along c, a contrast of 8 points.", "Between 0.5 and 5 eV, a small sphere of it in water absorbs with its most prominent peak at 3.72 eV, where its cross-section for each volume is 50 μm² per μm³ and ε is −1.2 + 7.0i for the polarisation that absorbs most. By 5 eV that cross-section has risen further, to 69. The sphere's plasmon needs ε₁ near −3.5 and a small ε₂.", "From 2.32 eV to 2.76 eV, ε₁ is negative for one polarisation and positive for another, and that is the widest of several such stretches. But to count as hyperbolic it has to be larger in size than ε₂ in both, and no such range is 0.05 eV wide. Within that stretch it comes nearest at 2.59 eV, where ε is 5.9 + 16i across c and −5.4 + 14i along c."]}, "run_times": {"this_property": ["r²SCAN single point with independent-particle optics (5 atoms, 432 k-points, 84 bands, k·p interpolation between the k-points): 46 s on 4 vCPUs (AMD EPYC)."]}}